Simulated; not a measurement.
{"material": "amorphous Hf₀.₇Al₀.₃O₁.₈₅ on monolayer MoS₂", "family": "amorphous insulators on monolayer channels", "design": {"channel": "MoS2", "host": "Hf", "guest": "Al", "share": 0.3, "nitrogen": 0}, "what": "one periodic stack of amorphous Hf₀.₇Al₀.₃O₁.₈₅ and monolayer MoS₂, with two interfaces", "formula": "Al12Hf28Mo12H8O78S24", "method": "A stack is periodic, with one perfect trigonal prismatic sheet of 12 formula units between the two faces of a film of the insulator. The film was melted and quenched alone by the learned potential PET-MAD, with every mass set to 25 u, and four hydrogens on each face, which extra anions balance (two H₂O in an oxide). Restraints kept it within 21 Å, the anions apart, and each hydrogen on an anion near its face. That potential, with D3's dispersion, laid the sheet on the film and set the stack's height. Then r²SCAN+rVV10 relaxed its atoms for up to about eight steps at Γ, and r²SCAN at one other k-point lined up the sheet and the film's middle by the potentials at their atoms. The insulator's edges are medians over 6 cells of the glass alone, which PET-MAD quenched and r²SCAN relaxed. They are from PBE0 with 1/ε∞ of exact exchange, in one snapshot of PET-MAD's zero-point and 300 K vibrations. The sheet is cut from the 2H crystal, as r²SCAN+rVV10 relaxes that. Its edges are the free sheet's in HSE06, each moved as spin–orbit coupling moves r²SCAN's. The code is our DFT code, but for the crystal, the spin–orbit shifts and the glass's ε∞, which are VASP's.", "check_against_measurements": {"summary": "This method failed its check, against 20 barriers for holes by photoemission on MoS₂ and WS₂ of one or more layers. A change of insulator was 1.31 eV off (root mean square), where 0.5 was allowed and predicting no change gives 1.28. The values were 1.0 eV off, and the worst, one each of TiO₂ and ZnO, 2.5 eV. Three changes of channel on silica were 0.95 eV off, against 0.57. Six conduction edges by internal photoemission were from 0.4 eV too low to 1.4 eV too high. These figures are from before hydrogen was tethered to the anions in the melt. The channel's gap, which the barrier for electrons subtracts, is unchecked, as are the density, the permittivity and the bonds.", "properties": {}}, "caveats": ["The barriers rest on the dipoles of the film's faces, which the potential and the assumed amount of hydrogen set, and the standard errors leave that out. The potential feels no long-range field, and nothing keeps a film unpolarised. So a stack's barriers are for the film's middle, between faces whose own can differ by 2 eV. An insulator that is grown on a sheet may meet it quite differently, and its screening of the sheet's gap isn't included.", "A stack has a gap if r²SCAN gives it over 0.3 eV at its one k-point. The others are averaged in, and the mean is unsound if they are the majority.", "By our own rule, a cell is partly crystallised if its cations' strongest Bragg peak is over half a perfect crystal's. Glassy ones have 0.15 to 0.4 of it, and some lie between.", "The hybrid's gaps of these glasses can miss those of real films by about 2 eV either way. Silica's is 9.9 eV against a measured 8.9 (Afanas'ev and Stesmans, 2000).", "The quick quench leaves defects in some films, such as molecules of water, or silicon with under four anions."], "against_photoemission": "This very pair wasn't compared. In the check's Hf₀.₆₄Al₀.₃₆O₁.₈₂ on multilayer MoS₂, the barrier for holes is 0.34 eV below one group's measured value. This design may miss by another amount.", "this_stack": {"electron_barrier_ev": 2.997, "hole_barrier_ev": 1.291, "r2scan_gap_at_one_k_point_ev": 2.148}, "mean_of_all_stacks": {"electron_barrier_ev": 2.3, "hole_barrier_ev": 1.988, "percent_with_a_gap": 100.0}, "partly_crystallised": false, "strongest_bragg_peak_of_the_cations": 0.218, "closest_pair_across_without_hydrogen": {"atoms": "S–O", "angstrom": 3.28}, "hydrogens_on_no_anion": 0, "oxygens_with_two_or_more_hydrogens": 0, "quench_ps": 13.8, "structure_from_learned_potential": {"lattice_angstrom": [[11.0, 0.0, 0.0], [-5.5, 9.526, 0.0], [0.0, 0.0, 27.635]], "sites_fractional": [["Mo", 0.1709, 0.6629, 0.06], ["S", 0.8383, 0.3296, 0.0049], ["S", 0.8375, 0.3294, 0.1165], ["Mo", 0.3374, 0.9974, 0.0599], ["S", 0.0039, 0.6631, 0.0039], ["S", 0.0044, 0.6642, 0.1162], ["Mo", 0.1709, 0.1632, 0.06], ["S", 0.8382, 0.8303, 0.0036], ["S", 0.8376, 0.8303, 0.1161], ["Mo", 0.3372, 0.4956, 0.0598], ["S", 0.0047, 0.1637, 0.0039], ["S", 0.0043, 0.1628, 0.1164], ["Mo", 0.5053, 0.8305, 0.0597], ["S", 0.1707, 0.496, 0.0039], ["S", 0.1718, 0.497, 0.1163], ["Mo", 0.504, 0.3296, 0.06], ["S", 0.171, 0.9969, 0.0038], ["S", 0.171, 0.9972, 0.1162], ["Mo", 0.6721, 0.6632, 0.0597], ["S", 0.3376, 0.3295, 0.0036], ["S", 0.3376, 0.33, 0.1162], ["Mo", 0.8379, 0.9966, 0.0599], ["S", 0.5046, 0.6629, 0.0036], ["S", 0.505, 0.6623, 0.1153], ["Mo", 0.6706, 0.1629, 0.0601], ["S", 0.3376, 0.8304, 0.0037], ["S", 0.3381, 0.8311, 0.1158], ["Mo", 0.8373, 0.4962, 0.0604], ["S", 0.5044, 0.1634, 0.0038], ["S", 0.504, 0.1635, 0.1163], ["Mo", 0.0043, 0.8306, 0.06], ["S", 0.6712, 0.4959, 0.0038], ["S", 0.6703, 0.4965, 0.1162], ["Mo", 0.005, 0.3296, 0.0604], ["S", 0.6716, 0.9973, 0.0036], ["S", 0.6721, 0.9975, 0.116], ["O", 0.4571, 0.514, 0.4642], ["Hf", 0.9103, 0.4295, 0.6323], ["Al", 0.3091, 0.6377, 0.3403], ["O", 0.5516, 0.0808, 0.6967], ["O", 0.651, 0.3267, 0.8073], ["O", 0.7672, 0.7596, 0.6283], ["O", 0.5301, 0.2897, 0.7204], ["O", 0.6985, 0.8985, 0.4371], ["O", 0.9527, 0.7799, 0.3743], ["O", 0.2479, 0.9227, 0.7126], ["Hf", 0.5682, 0.6804, 0.411], ["O", 0.0089, 0.622, 0.5994], ["Hf", 0.0941, 0.6113, 0.5384], ["O", 0.888, 0.6543, 0.2786], ["O", 0.7186, 0.9718, 0.5811], ["Hf", 0.5162, 0.8985, 0.7389], ["Hf", 0.2994, 0.8311, 0.4344], ["O", 0.3326, 0.8021, 0.3599], ["O", 0.2265, 0.8028, 0.5039], ["Hf", 0.7327, 0.7938, 0.6981], ["Al", 0.4092, 0.7342, 0.5589], ["Hf", 0.0688, 0.4811, 0.7385], ["O", 0.8504, 0.8435, 0.5474], ["O", 0.3822, 0.6814, 0.2826], ["Hf", 0.1095, 0.0128, 0.3697], ["O", 0.6426, 0.8101, 0.3515], ["O", 0.285, 0.42, 0.6563], ["Hf", 0.9275, 0.6683, 0.4358], ["O", 0.863, 0.7767, 0.7485], ["Hf", 0.5926, 0.8516, 0.2823], ["Hf", 0.3975, 0.6059, 0.6862], ["Al", 0.9479, 0.7177, 0.7907], ["O", 0.2048, 0.2221, 0.3668], ["O", 0.9217, 0.9662, 0.3297], ["O", 0.098, 0.6386, 0.4251], ["O", 0.4365, 0.9373, 0.2728], ["Hf", 0.1087, 0.242, 0.6665], ["Hf", 0.5804, 0.9893, 0.6286], ["O", 0.8558, 0.0786, 0.5048], ["Hf", 0.0653, 0.9413, 0.7205], ["O", 0.1426, 0.4742, 0.3469], ["O", 0.658, 0.5749, 0.3599], ["Hf", 0.3965, 0.1421, 0.6744], ["Hf", 0.8108, 0.7449, 0.3175], ["O", 0.0249, 0.1112, 0.5987], ["Al", 0.3095, 0.9413, 0.5569], ["O", 0.6702, 0.0818, 0.7788], ["Hf", 0.9753, 0.9073, 0.608], ["Al", 0.601, 0.5397, 0.5004], ["O", 0.5004, 0.0015, 0.453], ["O", 0.8304, 0.4569, 0.3957], ["O", 0.6746, 0.9398, 0.6825], ["O", 0.6857, 0.2012, 0.5126], ["O", 0.1022, 0.8941, 0.7914], ["O", 0.4781, 0.9311, 0.5522], ["O", 0.2707, 0.98, 0.4002], ["Al", 0.8147, 0.4319, 0.8399], ["Al", 0.3135, 0.5428, 0.4701], ["O", 0.0198, 0.8064, 0.6666], ["O", 0.5035, 0.7354, 0.6119], ["Hf", 0.5966, 0.4785, 0.621], ["Al", 0.2356, 0.3854, 0.379], ["O", 0.7436, 0.4349, 0.5968], ["Hf", 0.5106, 0.1882, 0.4797], ["O", 0.9046, 0.3743, 0.7964], ["Hf", 0.6791, 0.2544, 0.7395], ["O", 0.9713, 0.0323, 0.4196], ["O", 0.5555, 0.7401, 0.7405], ["Al", 0.6688, 0.7765, 0.5765], ["Hf", 0.3782, 0.0057, 0.3305], ["Hf", 0.6351, 0.3787, 0.3686], ["O", 0.8404, 0.3956, 0.7022], ["O", 0.0349, 0.2866, 0.7237], ["O", 0.5516, 0.2016, 0.3309], ["O", 0.9371, 0.9851, 0.6818], ["O", 0.5946, 0.5805, 0.5615], ["O", 0.4494, 0.2856, 0.6239], ["O", 0.8802, 0.2253, 0.3895], ["O", 0.3571, 0.0944, 0.5222], ["O", 0.8532, 0.601, 0.8342], ["O", 0.7122, 0.0504, 0.3124], ["Hf", 0.8719, 0.9055, 0.4779], ["Hf", 0.1877, 0.7793, 0.6474], ["O", 0.729, 0.675, 0.4578], ["O", 0.3993, 0.7076, 0.4385], ["O", 0.5693, 0.7764, 0.5205], ["O", 0.7416, 0.1898, 0.6178], ["O", 0.2123, 0.0043, 0.3102], ["O", 0.0121, 0.3221, 0.6258], ["Al", 0.7757, 0.3927, 0.533], ["O", 0.3842, 0.9944, 0.6236], ["O", 0.1679, 0.4145, 0.4358], ["O", 0.2685, 0.552, 0.7427], ["O", 0.5098, 0.2939, 0.4205], ["O", 0.1451, 0.9001, 0.5869], ["Hf", 0.8176, 0.024, 0.3763], ["O", 0.3781, 0.7895, 0.6828], ["O", 0.8164, 0.3459, 0.8906], ["O", 0.5759, 0.5802, 0.6794], ["Hf", 0.6371, 0.9842, 0.5009], ["O", 0.0132, 0.8473, 0.4687], ["O", 0.0953, 0.5744, 0.6742], ["O", 0.3816, 0.871, 0.7902], ["O", 0.0705, 0.6619, 0.7681], ["Al", 0.2207, 0.8355, 0.7712], ["O", 0.9338, 0.3834, 0.5512], ["O", 0.9061, 0.5536, 0.4998], ["O", 0.6242, 0.3946, 0.5067], ["O", 0.2624, 0.7353, 0.5874], ["O", 0.712, 0.7829, 0.2619], ["O", 0.3922, 0.5477, 0.3681], ["O", 0.1706, 0.7056, 0.2253], ["O", 0.2121, 0.1348, 0.6925], ["O", 0.5083, 0.8293, 0.2088], ["Al", 0.3438, 0.7813, 0.2389], ["Hf", 0.8877, 0.1748, 0.5738], ["Hf", 0.0022, 0.4265, 0.4], ["O", 0.2684, 0.5759, 0.5266], ["H", 0.6868, 0.123, 0.3107], ["H", 0.1324, 0.7119, 0.1948], ["H", 0.5228, 0.7688, 0.1871], ["H", 0.9764, 0.6686, 0.2663], ["H", 0.585, 0.3593, 0.8046], ["H", 0.9101, 0.2954, 0.809], ["H", 0.8298, 0.3796, 0.9231], ["H", 0.6453, 0.0763, 0.8125]]}, "structure_after_r2scan": {"lattice_angstrom": [[11.0, 0.0, 0.0], [-5.5, 9.526, 0.0], [0.0, 0.0, 27.635]], "sites_fractional": [["Mo", 0.178, 0.6605, 0.0544], ["S", 0.8451, 0.3275, 0.9985], ["S", 0.8445, 0.3272, 0.111], ["Mo", 0.3447, 0.9942, 0.0542], ["S", 0.0112, 0.6605, 0.9979], ["S", 0.0115, 0.6612, 0.1109], ["Mo", 0.178, 0.1605, 0.0544], ["S", 0.8447, 0.8273, 0.9978], ["S", 0.8448, 0.8275, 0.1109], ["Mo", 0.3442, 0.4936, 0.0544], ["S", 0.0115, 0.1609, 0.998], ["S", 0.0112, 0.1603, 0.111], ["Mo", 0.5116, 0.8277, 0.0543], ["S", 0.1779, 0.4938, 0.9979], ["S", 0.1782, 0.4942, 0.1112], ["Mo", 0.5114, 0.3273, 0.0544], ["S", 0.1779, 0.9941, 0.9978], ["S", 0.1781, 0.9939, 0.1109], ["Mo", 0.6786, 0.6606, 0.0543], ["S", 0.3446, 0.3272, 0.9979], ["S", 0.3446, 0.3271, 0.1109], ["Mo", 0.8446, 0.994, 0.0543], ["S", 0.5113, 0.6604, 0.998], ["S", 0.5117, 0.6605, 0.1105], ["Mo", 0.6776, 0.1604, 0.0544], ["S", 0.3446, 0.8272, 0.9978], ["S", 0.3449, 0.8278, 0.1106], ["Mo", 0.8446, 0.4942, 0.0546], ["S", 0.5114, 0.1608, 0.9977], ["S", 0.5111, 0.1605, 0.1109], ["Mo", 0.0113, 0.8275, 0.0543], ["S", 0.6782, 0.4939, 0.9978], ["S", 0.6779, 0.4939, 0.111], ["Mo", 0.0119, 0.3274, 0.0546], ["S", 0.6779, 0.9941, 0.9977], ["S", 0.6783, 0.9943, 0.1108], ["O", 0.4571, 0.5148, 0.4694], ["Hf", 0.914, 0.4351, 0.6324], ["Al", 0.3114, 0.6375, 0.3432], ["O", 0.5408, 0.0866, 0.6984], ["O", 0.645, 0.355, 0.7944], ["O", 0.7721, 0.7787, 0.6326], ["O", 0.5652, 0.3288, 0.6954], ["O", 0.6983, 0.8984, 0.4397], ["O", 0.9541, 0.7761, 0.3743], ["O", 0.2474, 0.9245, 0.714], ["Hf", 0.5676, 0.6791, 0.4168], ["O", 0.0063, 0.6275, 0.5999], ["Hf", 0.0935, 0.6157, 0.5396], ["O", 0.8009, 0.5667, 0.2983], ["O", 0.7158, 0.9716, 0.5829], ["Hf", 0.5153, 0.9079, 0.7412], ["Hf", 0.3004, 0.8329, 0.4365], ["O", 0.3353, 0.8022, 0.3621], ["O", 0.2258, 0.8057, 0.5057], ["Hf", 0.7353, 0.8053, 0.7016], ["Al", 0.4074, 0.7339, 0.5608], ["Hf", 0.0714, 0.4885, 0.7401], ["O", 0.8514, 0.8427, 0.5501], ["O", 0.3884, 0.679, 0.2859], ["Hf", 0.1098, 0.0111, 0.371], ["O", 0.6463, 0.8058, 0.3538], ["O", 0.2874, 0.4253, 0.66], ["Hf", 0.9219, 0.6638, 0.4376], ["O", 0.8655, 0.7814, 0.7503], ["Hf", 0.5978, 0.8507, 0.2844], ["Hf", 0.4005, 0.6152, 0.6871], ["Al", 0.9492, 0.7244, 0.7933], ["O", 0.2021, 0.2202, 0.3689], ["O", 0.9202, 0.964, 0.3325], ["O", 0.0976, 0.6398, 0.4284], ["O", 0.4358, 0.9318, 0.2739], ["Hf", 0.1095, 0.2462, 0.6698], ["Hf", 0.5768, 0.9859, 0.6303], ["O", 0.8551, 0.0783, 0.5075], ["Hf", 0.0687, 0.9479, 0.723], ["O", 0.1435, 0.4755, 0.3496], ["O", 0.6533, 0.5787, 0.3714], ["Hf", 0.394, 0.1463, 0.6689], ["Hf", 0.7959, 0.7385, 0.3256], ["O", 0.0248, 0.1131, 0.6012], ["Al", 0.3095, 0.9468, 0.5561], ["O", 0.6667, 0.1014, 0.7788], ["Hf", 0.977, 0.912, 0.6098], ["Al", 0.6004, 0.5412, 0.5067], ["O", 0.5023, 0.0017, 0.4541], ["O", 0.8338, 0.4572, 0.3972], ["O", 0.6767, 0.9522, 0.6858], ["O", 0.6849, 0.2011, 0.5141], ["O", 0.1045, 0.8996, 0.794], ["O", 0.4743, 0.9283, 0.5529], ["O", 0.2728, 0.9816, 0.4011], ["Al", 0.7948, 0.4322, 0.8366], ["Al", 0.3115, 0.5409, 0.4734], ["O", 0.0212, 0.8148, 0.6681], ["O", 0.5031, 0.7406, 0.6146], ["Hf", 0.5837, 0.4597, 0.6286], ["Al", 0.2352, 0.3841, 0.3816], ["O", 0.7375, 0.4301, 0.6], ["Hf", 0.5151, 0.1925, 0.4785], ["O", 0.901, 0.3833, 0.7985], ["Hf", 0.68, 0.2664, 0.733], ["O", 0.9712, 0.0286, 0.4219], ["O", 0.5584, 0.752, 0.7433], ["Al", 0.6684, 0.7746, 0.5802], ["Hf", 0.3791, 0.0045, 0.3314], ["Hf", 0.6474, 0.3863, 0.3642], ["O", 0.8543, 0.399, 0.703], ["O", 0.0441, 0.2955, 0.7278], ["O", 0.5538, 0.1982, 0.3307], ["O", 0.9431, 0.9988, 0.6871], ["O", 0.5992, 0.5804, 0.5686], ["O", 0.423, 0.2775, 0.6162], ["O", 0.8863, 0.2266, 0.3913], ["O", 0.3581, 0.0959, 0.5194], ["O", 0.8531, 0.607, 0.8367], ["O", 0.7091, 0.0474, 0.3161], ["Hf", 0.8721, 0.9043, 0.481], ["Hf", 0.1875, 0.7838, 0.6485], ["O", 0.7291, 0.6767, 0.4637], ["O", 0.3954, 0.7067, 0.4424], ["O", 0.5693, 0.7738, 0.5234], ["O", 0.7389, 0.1889, 0.6203], ["O", 0.2122, 0.0026, 0.3112], ["O", 0.0113, 0.3228, 0.629], ["Al", 0.7715, 0.3911, 0.5357], ["O", 0.3849, 0.999, 0.6224], ["O", 0.1679, 0.4132, 0.4386], ["O", 0.2721, 0.5668, 0.7443], ["O", 0.528, 0.3005, 0.4179], ["O", 0.1475, 0.9053, 0.5877], ["Hf", 0.8202, 0.0252, 0.3794], ["O", 0.3847, 0.8029, 0.6835], ["O", 0.7397, 0.3186, 0.8843], ["O", 0.577, 0.5913, 0.6812], ["Hf", 0.6361, 0.9836, 0.5032], ["O", 0.0117, 0.8437, 0.4696], ["O", 0.0991, 0.5811, 0.6751], ["O", 0.3802, 0.8753, 0.7926], ["O", 0.0688, 0.6666, 0.7698], ["Al", 0.2201, 0.839, 0.7729], ["O", 0.9312, 0.3844, 0.5547], ["O", 0.903, 0.55, 0.5011], ["O", 0.622, 0.3942, 0.509], ["O", 0.2604, 0.7335, 0.5897], ["O", 0.7192, 0.7816, 0.2653], ["O", 0.3917, 0.5476, 0.3724], ["O", 0.1822, 0.688, 0.2203], ["O", 0.2191, 0.1421, 0.6947], ["O", 0.5137, 0.8216, 0.2106], ["Al", 0.3496, 0.7748, 0.2408], ["Hf", 0.8856, 0.1744, 0.5769], ["Hf", 0.0049, 0.4281, 0.403], ["O", 0.2646, 0.5755, 0.5291], ["H", 0.6818, 0.1191, 0.314], ["H", 0.1382, 0.7251, 0.2], ["H", 0.528, 0.759, 0.19], ["H", 0.8747, 0.5725, 0.2778], ["H", 0.5892, 0.3996, 0.7913], ["H", 0.895, 0.2961, 0.8082], ["H", 0.7859, 0.3343, 0.915], ["H", 0.6487, 0.1021, 0.813]]}, "definitions": "The barrier for holes is the channel's valence edge less the insulator's, and that for electrons is the insulator's conduction edge less the channel's. By our own rule, the glass's valence edge passes over one filled level for every 20 anions, which in oxides usually puts it 0.2 to 0.7 eV under the highest, and with nitrogen can put it further. Its conduction edge passes over up to as many empty levels that are spread over fewer than ten atoms.", "run_times": ["r²SCAN and HSE06 on the channel in our DFT code, 2 runs (3 to 12 atoms): 8 to 30 s each on 16 vCPUs (AMD EPYC, Intel Xeon).", "melt, quench and vibrations of the glass with PET-MAD, 6 runs (114 atoms): 2,317 to 2,909 s each on 4 vCPUs (AMD EPYC).", "r²SCAN relaxation of the glass in our DFT code, 6 runs (114 atoms): 196 to 564 s each on 16 vCPUs (AMD EPYC, Intel Xeon).", "levels of the glass in our DFT code, once with HSE06 and twice with dielectric-dependent PBE0, 6 runs (114 atoms): 466 to 752 s each on 16 vCPUs (AMD EPYC).", "melt and quench of the film with PET-MAD, 16 runs (126 atoms): 945 to 2,497 s each on 4 vCPUs (AMD EPYC, Intel Xeon).", "relaxation of the sheet on the film with PET-MAD and D3, 16 runs (162 atoms): 515 to 1,182 s each on 4 vCPUs (AMD EPYC).", "r²SCAN+rVV10 relaxation of the stack in our DFT code, 16 runs (162 atoms): 81 to 171 s each on 16 vCPUs (AMD EPYC, Intel Xeon)."]}